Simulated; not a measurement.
{"formula": "NaCa2LaO4", "space_group": "P2/m", "property": "refractive index and optical absorption", "method": {"name": "r²SCAN by independent particles, moved to HSE06's gap, without excitons, local fields, phonons or spin–orbit coupling", "program": "dft", "known_error": "In our tests on 54 crystals with direct gaps over 1.2 eV, it missed the refractive index measured below the gap by 3% on average, while Abbe numbers were about a quarter too high, and absorption near the edge was often only half the measured."}, "notes": ["r²SCAN misplaces the f levels of La, so the transitions from or to them are unreliable.", "The remaining notes are on the crystal's structure and ground state.", "The gap in r²SCAN is typically 20 to 30% too narrow, by our tests."], "structure": {"cell": {"a": 5.864, "b": 3.517, "c": 5.993, "beta": 107.93}, "sites": [["Na", "1a", 0, 0, 0], ["Ca", "1f", 0, 0.5, 0.5], ["Ca", "1g", 0.5, 0, 0.5], ["La", "1e", 0.5, 0.5, 0], ["O", "2m", 0.2536, 0, 0.7449], ["O", "2n", 0.2695, 0.5, 0.2673]], "relaxed_in": "r²SCAN", "starting_structure": "a calculated one from the Alexandria database"}, "values": {"refractive_index_at_long_wavelengths": 1.86, "electronic_permittivity": 3.46, "refractive_index_at_589_nm": 1.89, "refractive_index_at_589_nm_by_polarisation": {"at 36° from a": 1.86, "along b": 1.89, "at 19° from c": 1.93}, "birefringence_at_long_wavelengths": 0.059, "birefringence_at_589_nm": 0.063, "abbe_number": 37, "onset_of_direct_absorption_at_1_per_μm_eV": 4.93, "onset_above_band_gap_eV": 0.74, "onset_of_direct_absorption_at_10_per_μm_eV": 5.72, "direct_absorption_at_589_nm_per_μm": 0, "efficiency_of_an_ideal_solar_cell_0.5_μm_thick_by_direct_absorption_percent": 0.0}, "ground_state": {"method": "r²SCAN", "program": "dft", "energy_above_hull_meV_per_atom": 51, "magnetic_order": "none"}, "notes_on_the_results": {"notes": ["Every transition is moved up by 0.96 eV, which makes the least direct gap 4.28 eV, as in HSE06. The band gap in HSE06 is 4.19 eV, and without phonons nothing is absorbed between the two.", "The transition across r²SCAN's least direct gap, at Γ, is weak: its Kane energy 2|p|²/m is 0.01 eV, as a mean over polarisations. The first transition at that point whose mean Kane energy is 1 eV or more lies 1.65 eV higher.", "Direct absorption that is under 1 per μm, but can still matter in a thick piece, begins at the least direct gap of 4.28 eV.", "Some polarisation reaches 1 per μm at 4.58 eV, and at 5.53 eV all of them do, a spread of 0.95 eV. The first polarisation lies along b and the last at 35° from a, 90° apart.", "Up to 11 eV, the mean ε₂, smoothed by 0.1 eV, has a peak of 5.3 at 10.0 eV.", "The onsets share the error of HSE06's gap. In our tests on crystals other than halides to which it gave 4 to 6 eV, HSE06 missed 14 measured band gaps by 0.4 eV on average, nearly always too narrow, and 28 edges of absorption by as much, either way."]}, "run_times": {"this_property": ["HSE06 single point with band energies (8 atoms, 50 k-points, bands at 8 k-points): 5 s on 16 vCPUs (AMD EPYC).", "r²SCAN single point with independent-particle optics (8 atoms, 128 k-points, 80 bands, k·p interpolation between the k-points): 43 s on 4 vCPUs (Intel Xeon).", "r²SCAN single point with independent-particle optics (8 atoms, 128 k-points, 1 k-point for the optics, 36 empty bands): 16 s on 4 vCPUs (Intel Xeon).", "Together these used 5.3 vCPU-minutes."]}}